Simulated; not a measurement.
{"formula": "NaRuO(AsO4)", "space_group": "C2/c", "property": "refractive index and optical absorption", "method": {"name": "r²SCAN by independent particles, moved to HSE06's gap, without excitons, local fields, phonons or spin–orbit coupling", "program": "dft", "known_error": "We have no test on magnets, and in our tests on 54 other crystals with direct gaps over 1.2 eV, it missed the refractive index measured below the gap by 3% on average."}, "notes": ["The onsets share the error of HSE06's gap. In our one test on a magnet of a 4d or 5d metal HSE06's gap was about 2 eV wider than the measured one, and in 44 magnetic insulators of 3d metals it missed by 0.7 eV on average.", "The remaining notes are on the crystal's structure and ground state.", "r²SCAN can choose the wrong magnetic order, or give one to a crystal that really has none."], "caution": "Some of these results are doubtful; see the notes after them.", "structure": {"cell": {"a": 6.723, "b": 8.775, "c": 7.11, "beta": 114.24}, "sites": [["Na", "4e", 0, 0.3303, 0.25], ["Ru", "4a", 0, 0, 0], ["As", "4e", 0, 0.6846, 0.25], ["O", "4e", 0, 0.0592, 0.25], ["O", "8f", 0.1182, 0.2094, 0.6234], ["O", "8f", 0.1826, 0.4338, 0.9233]], "relaxed_in": "r²SCAN", "starting_structure": "a calculated one from the Alexandria database"}, "values": {"refractive_index_at_long_wavelengths": 2.42, "electronic_permittivity": 5.87, "refractive_index_at_589_nm": 2.87, "refractive_index_at_589_nm_by_polarisation": {"perpendicular to the bc plane": 2.05, "along b": 2.1, "along c": 4.0}, "birefringence_at_long_wavelengths": 1.141, "birefringence_at_589_nm": 1.951, "abbe_number": null, "onset_of_direct_absorption_at_1_per_μm_eV": 2.47, "onset_above_band_gap_eV": 0.28, "onset_of_direct_absorption_at_10_per_μm_eV": 2.68, "direct_absorption_at_589_nm_per_μm": 0, "efficiency_of_an_ideal_solar_cell_0.5_μm_thick_by_direct_absorption_percent": 12.1}, "ground_state": {"method": "r²SCAN", "program": "dft", "energy_above_hull_meV_per_atom": 0, "magnetic_order": "antiferromagnetic"}, "notes_on_the_results": {"notes": ["Every transition is moved up by 1.54 eV, which makes the least direct gap 2.20 eV, as in HSE06. That is also its band gap.", "The transition across r²SCAN's least direct gap is forbidden or nearly so: its Kane energy 2|p|²/m is under 0.01 eV. The first transition at that point whose mean Kane energy is 1 eV or more lies 2.62 eV higher.", "The polarisations' onsets lie close together: their spread, from where one reaches 1 per μm to where all do, is 0.06 eV.", "Up to 9 eV, the mean ε₂, smoothed by 0.1 eV, has peaks of 14 at 2.8 eV, 3.1 at 5.4 eV and 4.6 at 7.0 eV.", "The mean index rises by 0.9778 from 656 to 486 nm, for an Abbe number of 1.9, which doesn't count, since the crystal absorbs at or near those wavelengths.", "Sunlight (AM1.5G) offers 10.7 mA/cm² above the band gap of 2.20 eV, of which a film 500 nm thick on a mirror, with no reflection at its front, absorbs 7.0. With only the radiative loss of a perfect absorber with that gap, a film's efficiency would be 12.1%. That is as uncertain as the absorption near the edge.", "The shift exceeds the gap that it corrects, so the strength of the absorption near the edge is uncertain. Where that absorption is strong, the index is uncertain too, even at long wavelengths. In a magnet one shift for all transitions is crude, and those within an ion's own shell, which colour many such crystals, are missing.", "The remaining notes are on the crystal's structure and ground state.", "Without a U, the gap in r²SCAN of a compound with moments on an open d shell can be several times too narrow.", "The ground state leaves out spin–orbit coupling, which is strong on Ru, and can change or remove the moments, and with them the order and any gap."]}, "run_times": {"this_property": ["HSE06 single point with band energies (32 atoms, 3×3×3 k-mesh, bands at 11 k-points, spin-polarised): 2.7 min on 16 vCPUs (Intel Xeon).", "r²SCAN single point with independent-particle optics (32 atoms, 120 k-points, 60-point k-mesh for the optics, 247 bands, k·p interpolation between the k-points, spin-polarised): 2.7 min on 16 vCPUs (Intel Xeon).", "r²SCAN single point with independent-particle optics (32 atoms, 120 k-points, 1 k-point for the optics, 60 empty bands, spin-polarised): 1.9 min on 16 vCPUs (Intel Xeon).", "Together these used 1.9 vCPU-hours."]}}